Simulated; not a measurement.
{"formula": "ZnB12O14(OH)10", "space_group": "P2_1/c", "property": "relaxed structure and ground state", "method": {"name": "SCAN", "program": "VASP 6.6.1", "in_general": "The crystal is relaxed with density functional theory in VASP, a plane-wave PAW code, using SCAN, a meta-GGA functional, with spin. DFT starts from a learned potential's guess (PET-MAD or PET-OMat) where that lies near the starting structure, and from the starting structure too where the guess goes far. A few collinear magnetic orders are tried wherever a moment survives, and the relaxation keeps the starting symmetry unless such an order lowers it. All this is at 0 K, for perfectly ordered crystals, without zero-point energy, spin–orbit coupling, a Hubbard U or long-range dispersion forces. VASP gives the energies, forces and stresses, and our own optimiser moves the atoms and the cell, with the stress corrected for the finite cutoff."}, "structure": {"cell": {"a": 11.457, "b": 8.549, "c": 8.639, "beta": 102.31}, "sites": [["Zn", "2a", 0, 0, 0], ["H", "4e", 0.1833, 0.1174, 0.3503], ["H", "4e", 0.2103, 0.6397, 0.5048], ["H", "4e", 0.2611, 0.594, 0.0639], ["H", "4e", 0.3239, 0.2256, 0.7021], ["H", "4e", 0.4108, 0.0978, 0.9295], ["B", "4e", 0.0214, 0.249, 0.7529], ["B", "4e", 0.0851, 0.516, 0.2039], ["B", "4e", 0.1475, 0.2045, 0.558], ["B", "4e", 0.282, 0.0402, 0.1387], ["B", "4e", 0.3469, 0.6026, 0.8926], ["B", "4e", 0.4718, 0.5995, 0.706], ["O", "4e", 0.011, 0.0801, 0.7693], ["O", "4e", 0.0513, 0.2116, 0.1023], ["O", "4e", 0.0818, 0.6731, 0.2204], ["O", "4e", 0.1313, 0.2017, 0.3829], ["O", "4e", 0.1602, 0.4534, 0.1172], ["O", "4e", 0.1865, 0.5341, 0.5245], ["O", "4e", 0.2658, 0.2144, 0.1185], ["O", "4e", 0.2737, 0.0044, 0.302], ["O", "4e", 0.3231, 0.6565, 0.0307], ["O", "4e", 0.3975, 0.0003, 0.1092], ["O", "4e", 0.4218, 0.1419, 0.8287], ["O", "4e", 0.4462, 0.844, 0.344]], "relaxed_in": "SCAN", "starting_structure": "a measured one from the Crystallography Open Database", "before_relaxation": {"space_group": "P2_1/c", "cell": {"a": 11.562, "b": 8.581, "c": 8.677, "beta": 102.61}, "sites": [["Zn", "2a", 0, 0, 0], ["H", "4e", 0.1726, 0.133, 0.361], ["H", "4e", 0.201, 0.619, 0.493], ["H", "4e", 0.2822, 0.594, 0.0649], ["H", "4e", 0.3103, 0.233, 0.683], ["H", "4e", 0.4172, 0.1012, 0.911], ["B", "4e", 0.0218, 0.2497, 0.7535], ["B", "4e", 0.0848, 0.5156, 0.2047], ["B", "4e", 0.147, 0.2046, 0.5599], ["B", "4e", 0.2821, 0.0395, 0.1416], ["B", "4e", 0.3512, 0.5973, 0.8976], ["B", "4e", 0.4724, 0.596, 0.7087], ["O", "4e", 0.0118, 0.0806, 0.7706], ["O", "4e", 0.0515, 0.2113, 0.1034], ["O", "4e", 0.0814, 0.6727, 0.2213], ["O", "4e", 0.1302, 0.2005, 0.3848], ["O", "4e", 0.1601, 0.4531, 0.1195], ["O", "4e", 0.1858, 0.5353, 0.5293], ["O", "4e", 0.2643, 0.2136, 0.1195], ["O", "4e", 0.2756, 0.0048, 0.3054], ["O", "4e", 0.3314, 0.6498, 0.037], ["O", "4e", 0.3965, 0.0004, 0.111], ["O", "4e", 0.4225, 0.1394, 0.8262], ["O", "4e", 0.4498, 0.8497, 0.3487]]}}, "values": {"volume_Å3_per_atom": 8.79, "density_g_per_cm3": 2.37, "formation_energy_eV_per_atom": -2.087, "band_gap_eV": 6.43, "least_direct_gap_eV": 6.43, "magnetic_order": "none"}, "measured": ["The calculation began from the structure of COD 1562654 (Yang et al., Journal of Solid State Chemistry, 2013, doi:10.1016/j.jssc.2013.02.017)."], "notes_on_the_results": {"notes": ["Relaxed ZnB₁₂O₁₄(OH)₁₀: space group P2_1/c, 94 atoms in the primitive cell, 8.79 Å³ per atom, 2.37 g/cm³", "Neighbours: Zn has 6 O (2 at 2.04, 2 at 2.12 and 2 at 2.14 Å) [ZnO₆ octahedron, angles 83 to 97°]. H1 and H4 have 1 O at 1.01 Å, and face 1 O at 1.54 to 1.56 Å (O–H···O 173 to 175°). H2 has 1 O at 0.97 Å, and faces 1 O at 2.15 Å (O–H···O 157°). H3 and H5 have 1 O at 0.98 Å, and face 1 O at 1.79 to 1.80 Å (O–H···O 171 to 175°). B1, B3 and B4 have 4 O at 1.42 to 1.56 Å. B2, B5 and B6 have 3 O at 1.35 to 1.39 Å. O1 and O2 have 2 B at 1.39 to 1.46 Å (118 to 119° apart) and 1 Zn at 2.04 to 2.14 Å. O3, O5, O8, O10 and O12 have 2 B at 1.35 to 1.47 Å (119 to 122° apart). O4 and O7 have 1 H at 1.01 Å and 2 B at 1.49 to 1.56 Å (B–O–B 125 to 130°). O6 has 1 H at 0.97 Å, 1 B at 1.45 Å and 1 Zn at 2.12 Å (B–O–Zn 127°). O9 and O11 have 1 H at 0.98 Å and 1 B at 1.36 Å.", "The strongest bonds, judged by their lengths, form layers, and the shortest contact between those is H–O at 1.56 Å. Between atoms other than H it is O–O at 2.57 Å.", "DFT ends in this structure both from the starting structure and from a learned potential's guess.", "Formation energy: −2.087 eV per atom, from hcp Zn (space group P6_3/mmc), H₂ molecules, α-rhombohedral B (space group R-3m) and O₂ molecules.", "Magnetism: no moments survive from a start with parallel spins.", "Band gap (SCAN): 6.43 eV, direct, at Γ. The valence bands are as high at the zone-boundary point k = (0.5, 0, 0), to within 0.01 eV. Here k is in the reciprocal axes of the conventional cell."]}, "run_times": {"this_calculation": ["The learned potential PET-MAD, first guess at the structure, which DFT may not use (94 atoms): 59 s on 4 vCPUs (AMD EPYC).", "VASP, SCAN single point, 2 runs (94 atoms, 8 k-points, spin-polarised, light settings): 23 to 52 min each on 16 vCPUs.", "The learned potential PET-OMat, finite-difference Hessian to precondition DFT's relaxation, 3 runs (94 atoms): 43 to 56 s each on 4 vCPUs (AMD EPYC), summing to 2.4 min.", "VASP, SCAN relaxation, 2 runs (94 atoms): 94 min (8 k-points, 11 steps) and 1.9 h (4 k-points, 17 steps) on 16 vCPUs (Intel Xeon).", "VASP, SCAN relaxation (94 atoms, 30 k-points, 3 steps): 41 min on 32 vCPUs (AMD EPYC).", "VASP, SCAN single point with band energies (94 atoms, 12 k-points, bands at 59 k-points): 99 min on 16 vCPUs (Intel Xeon).", "Together these used 123 vCPU-hours."]}}